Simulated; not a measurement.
{"formula": "Ti3Mo3Ga2", "space_group": "R32", "property": "a calculation that gave no result", "of": {"calculation": "magnetocrystalline anisotropy", "settings": {"functional": "r2SCAN", "self-consistent": false}}, "method": {"name": "magnetocrystalline anisotropy, for the crystal as relaxed in r²SCAN", "program": "dft"}, "caution": "The crystal's structure or ground state is in some doubt; see the notes after the results.", "structure": {"cell": {"a": 7.067, "c": 8.584}, "sites": [["Ti", "9d", 0.7358, 0, 0], ["Mo", "9e", 0.2491, 0, 0.5], ["Ga", "6c", 0, 0, 0.2489]], "relaxed_in": "r²SCAN", "starting_structure": "a calculated one from the Open Quantum Materials Database"}, "ground_state": {"method": "r²SCAN", "program": "dft", "energy_above_hull_meV_per_atom": 66, "magnetic_order": "ferromagnetic", "kind_of_order_is_decided_in_this_method": false}, "notes_on_the_results": {"notes": ["The anisotropy is not settled, since the spins' response to spin–orbit coupling could not be solved.", "The remaining notes are on the crystal's structure and ground state.", "The magnetic order is undecided, since the lowest states are too close to rank with confidence. DFT often gives a metal weak moments that the real one lacks, so this one's may not be real."]}, "run_times": {"this_calculation": ["r²SCAN single point with force-theorem magnetic anisotropy, stopped by an error (8 atoms, 500 k-points, spin-polarised): 48 s on 16 vCPUs (AMD EPYC)."]}}